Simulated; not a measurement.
{"reaction": "Lu(NEt2)3 → Lu(NEt2)2 + NEt2", "what": "Loss of NEt2 from tris(diethylamido)lutetium as a radical, in the gas", "ligands": {"NEt2": "diethylamido"}, "about": "Each species is calculated as one uncharged molecule in vacuum, in its lowest form found, whatever its form in a real solid, liquid or vapour. Molecules are chosen to fill series, and some have never been made.", "series": ["Loss of NEt2 from M(NEt2)3 as a radical, in the gas", "Loss of X from LuX3 as a radical, in the gas"], "method": {"program": "The DFT code, in Gaussian basis sets, with all electrons and scalar relativity (X2C).", "structures": "Shapes, conformers and spins were searched with the learned potential OrbMol-v2. The lowest few of each spin were then relaxed in PBE0-D3(BJ), which also gave the harmonic vibrations. That used x2c-TZVPPall on C and H, and the energies' basis on other atoms.", "energies": "Single points on those structures, each with a search for lower electronic states, in x2c-TZVPPall (quadruple zeta from K on) with added diffuse functions, and with no counterpoise correction. Open shells are unrestricted, and so is a singlet where that lowers it. Each species has the spin that is lowest in ωB97M-V, which is the main method. ωB97M(2) is a double hybrid. Its second-order term can fail badly for a partly filled d shell, above all in the first row.", "thermal_terms": "An ideal gas at 1 bar, of rigid rotors with PBE0-D3(BJ)'s unscaled harmonic vibrations. The entropy of modes under about 100 cm⁻¹ is damped by Grimme's formula. Only one conformer counts, so entropies and free energies of floppy molecules are rough. All the methods share these terms, and the spin–orbit shift.", "charges_and_bond_orders": "Intrinsic charges and spin populations come from the DFT code's own form of intrinsic atomic orbitals, and bond orders are Wiberg–Mayer indices in similar orbitals.", "spin_orbit_coupling": "Its shift is that of self-consistent two-component PBE0, in a triple-zeta basis with spin–orbit core potentials on heavy atoms. A light degenerate radical has its first-order lowering instead, and a free F, Cl or Br atom has its hydride's shift plus that lowering (an atom's from the DFT code's built-in PBE atom)."}, "check_against_measurements": "This reaction counts as unchecked, as the check had too few cases like it. On 30 measured transition metals' bond enthalpies (nearly all to F, Cl or methyl, and none of them to Zr or Hf), ωB97M-V is off by a mean of 18 kJ/mol (4.8%), and passes the marks that were set beforehand.", "check_of_the_search": "Of 139 random reactions that were searched again, with 2.5 times the effort and other random starts, 0 of 263 species and 2 of 32 saddles came out over 4 kJ/mol lower. The largest fall in a barrier was 41 kJ/mol (13%). The reaction enthalpies moved by a mean of 0.1 kJ/mol (0.04%). That leaves out 1 whose repeat hadn't ended.", "products_less_reactants": {"enthalpy_at_298_K_kJ_per_mol": {"ωB97M-V": 362.8, "PBE0-D3(BJ)": 338.8, "r²SCAN-D4": 336.2, "ωB97M(2)": 352.6}, "agreement": "The 4 values agree on its sign. They span 27 kJ/mol, or 7% of ωB97M-V's.", "its_parts_kJ_per_mol": {"ωB97M-V electronic energy": 369.8, "spin–orbit shift": -0.2, "PBE0-D3(BJ) zero-point energy": -7.5, "heating to 298 K": 0.8}, "PBE0-D3(BJ)_entropy_at_298_K_J_per_mol_K": 205, "ωB97M-V_Gibbs_energy_at_1_bar_kJ_per_mol": {"298 K": 302, "500 K": 259, "700 K": 216}, "D3(BJ)_dispersion's_part_of_PBE0's_value_kJ_per_mol": 30.6}, "the_broken_bond_in_PBE0-D3(BJ)": {"ligand": "NEt2", "distances_Å": {"Lu–N": 2.134}, "bond_order": 0.83, "relaxed_force_constant_N_per_m": 215, "ligand's_intrinsic_charge_e": -0.37, "ligand's_Bader_charge_e": -0.69, "electronic_energy_to_part_the_unrelaxed_fragments_kJ_per_mol": 361, "their_relaxation_afterwards_kJ_per_mol": {"the rest": -13, "the ligand": -4}}, "ceilings_on_the_rate": {"method": "A rough ceiling, as no path was searched: the equilibrium constant, times the rate at which the two products would rejoin if every collision of hard spheres 5 Å across did so, and at most kT/h. A barrier to rejoining, a change of spin or the need to line up makes the real rate lower, perhaps by powers of ten. It's the forward rate alone, in the high-pressure limit, so a small molecule at a reactor's pressure can be far slower, and a surface far faster. The rates aren't checked against measurements, and an error of 10 kJ/mol changes one 8-fold at 300 °C. The methods share their entropies, whose error can be tenfold too, and isn't in the spread.", "200 °C": {"log10_of_the_rate_per_s": {"ωB97M-V": -19.5, "PBE0-D3(BJ)": -16.8, "r²SCAN-D4": -16.6, "ωB97M(2)": -18.4}, "spread_across_methods_in_powers_of_ten": 2.9, "in_ωB97M-V": {"set_by": "the products' parting", "ΔH_kJ_per_mol": 361, "log10_of_the_prefactor_of_exp(−ΔH/RT)_per_s": 20.4}}, "300 °C": {"log10_of_the_rate_per_s": {"ωB97M-V": -12.5, "PBE0-D3(BJ)": -10.3, "r²SCAN-D4": -10.1, "ωB97M(2)": -11.6}, "spread_across_methods_in_powers_of_ten": 2.4, "in_ωB97M-V": {"set_by": "the products' parting", "ΔH_kJ_per_mol": 360, "log10_of_the_prefactor_of_exp(−ΔH/RT)_per_s": 20.3}}, "400 °C": {"log10_of_the_rate_per_s": {"ωB97M-V": -7.6, "PBE0-D3(BJ)": -5.7, "r²SCAN-D4": -5.5, "ωB97M(2)": -6.8}, "spread_across_methods_in_powers_of_ten": 2.1, "in_ωB97M-V": {"set_by": "the products' parting", "ΔH_kJ_per_mol": 359, "log10_of_the_prefactor_of_exp(−ΔH/RT)_per_s": 20.2}}}, "species": [{"species": "Lu(NEt2)3", "name": "tris(diethylamido)lutetium", "formula": "C12H30LuN3", "spin": "singlet", "starts_relaxed": {"by the learned potential": 52, "by DFT, until clearly higher": 2}, "in_PBE0-D3(BJ)": {"bonds_to_the_centre": [{"ligand": "NEt2", "count": 3, "distances_Å": {"Lu–N": 2.134}, "bond_order": 0.83, "relaxed_force_constant_N_per_m": 215, "ligand's_intrinsic_charge_e": -0.37}], "angles_degrees": {"N–Lu–N": [109, 115, 116]}, "centre's_charge_e": {"intrinsic": 1.1, "Bader": 2.06}, "dipole_moment_D": 3.36, "highest_filled_level_eV": -5.18, "orbital_gap_eV": 4.41, "zero_point_energy_kJ_per_mol": 1080.7, "entropy_at_298_K_J_per_mol_K": 682, "strongest_harmonic_infrared_bands_[cm⁻¹,km/mol]": [[1195, 259], [1226, 195], [2920, 204], [2927, 714], [2936, 205]], "atoms_Å": "Lu 0.000 0.000 0.000; C 2.446 -0.581 -1.349; C 2.913 0.526 -0.413; N 1.813 1.075 0.333; C 2.224 2.176 1.156; C 1.073 2.757 1.952; H 3.264 -0.990 -1.944; H 2.019 -1.431 -0.795; H 1.712 -0.200 -2.079; H 3.414 1.301 -1.019; H 3.698 0.113 0.247; H 3.020 1.865 1.856; H 2.675 2.977 0.542; H 0.647 2.008 2.625; H 0.273 3.106 1.295; H 1.404 3.601 2.561; C -0.963 2.541 -1.635; C -1.978 2.379 -0.516; N -1.790 1.131 0.179; C -2.889 0.794 1.052; C -2.991 1.651 2.308; H -1.093 3.485 -2.167; H 0.063 2.529 -1.248; H -1.073 1.736 -2.372; H -2.993 2.427 -0.946; H -1.899 3.254 0.151; H -2.782 -0.253 1.360; H -3.846 0.858 0.504; H -2.076 1.568 2.900; H -3.832 1.335 2.931; H -3.136 2.705 2.064; C -1.432 -2.311 -0.921; C -1.025 -2.765 0.475; N -0.182 -1.795 1.122; C 0.320 -2.276 2.379; C 1.126 -1.225 3.114; H -2.056 -3.049 -1.424; H -0.548 -2.179 -1.566; H -2.018 -1.380 -0.899; H -1.941 -2.969 1.057; H -0.510 -3.738 0.382; H 0.944 -3.175 2.234; H -0.513 -2.602 3.027; H 1.955 -0.866 2.501; H 1.533 -1.623 4.046; H 0.500 -0.364 3.363"}}, {"species": "Lu(NEt2)2", "name": "bis(diethylamido)lutetium", "formula": "C8H20LuN2", "spin": "doublet", "⟨S²⟩_in_ωB97M-V": 0.751, "starts_relaxed": {"by the learned potential": 56, "by DFT, until clearly higher": 2}, "in_PBE0-D3(BJ)": {"bonds_to_the_centre": [{"ligand": "NEt2", "count": 2, "distances_Å": {"Lu–N": 2.083}, "bond_order": 0.95, "relaxed_force_constant_N_per_m": 255, "ligand's_intrinsic_charge_e": -0.38}], "angles_degrees": {"N–Lu–N": [114]}, "centre's_charge_e": {"intrinsic": 0.76, "Bader": 1.38}, "centre's_intrinsic_spin_population": 0.93, "dipole_moment_D": 0.06, "highest_filled_level_eV": -4.11, "orbital_gap_eV": 2.37, "zero_point_energy_kJ_per_mol": 720.6, "entropy_at_298_K_J_per_mol_K": 550, "strongest_harmonic_infrared_bands_[cm⁻¹,km/mol]": [[1241, 113], [2881, 101], [2954, 423], [3114, 116], [3124, 119]], "atoms_Å": "Lu 0.000 0.000 0.000; C -2.637 2.329 0.244; C -2.926 1.060 1.021; N -1.783 0.186 1.061; C -1.881 -0.869 2.043; C -2.975 -1.897 1.789; H -1.825 2.891 0.712; H -2.340 2.105 -0.784; H -3.518 2.973 0.204; H -3.226 1.328 2.048; H -3.805 0.565 0.577; H -2.006 -0.450 3.055; H -0.914 -1.411 2.081; H -2.951 -2.688 2.542; H -3.963 -1.436 1.823; H -2.853 -2.353 0.803; C 1.032 2.657 -2.743; C 1.101 1.169 -2.427; N -0.143 0.570 -1.999; C -1.165 0.551 -3.012; C -2.304 -0.380 -2.645; H 0.657 3.216 -1.883; H 0.363 2.849 -3.584; H 2.017 3.046 -3.007; H 1.514 0.632 -3.297; H 1.856 1.031 -1.626; H -0.732 0.226 -3.972; H -1.576 1.555 -3.198; H -2.764 -0.089 -1.697; H -1.943 -1.407 -2.539; H -3.081 -0.370 -3.412"}}, {"species": "NEt2", "name": "diethylaminyl radical", "formula": "C4H10N", "smiles": "CC[N]CC", "spin": "doublet", "⟨S²⟩_in_ωB97M-V": 0.754}], "run_times": ["search over shapes, conformers and spins, with the learned potential OrbMol-v2, 3 runs (15 to 46 atoms): 29 to 452 s each on 4 vCPUs (AMD EPYC, Intel Xeon).", "PBE0-D3(BJ) relaxations and vibrations, in the DFT code, 2 runs (31 to 46 atoms): 922 to 1,466 s each on 16 vCPUs (AMD EPYC).", "single points in four functionals, with PBE0's charges and bond orders, in the DFT code, 2 runs (31 to 46 atoms): 488 to 523 s each on 16 vCPUs (AMD EPYC).", "PBE0-D3(BJ) relaxations and vibrations, in the DFT code (15 atoms): 48 s on 4 vCPUs (AMD EPYC).", "single points in four functionals, with PBE0's charges and bond orders, in the DFT code (15 atoms): 64 s on 4 vCPUs (AMD EPYC).", "PBE0 single points without and with spin–orbit coupling, in the DFT code, 2 runs (31 to 46 atoms): 68 to 283 s each on 16 vCPUs (AMD EPYC).", "PBE0 single points without and with spin–orbit coupling, in the DFT code (15 atoms): 57 s on 4 vCPUs (AMD EPYC).", "PBE0-D3(BJ) single points of the two unrelaxed fragments, in the DFT code (31 atoms): 40 s on 16 vCPUs (AMD EPYC)."]}